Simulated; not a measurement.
{"formula": "Ca2H3Br", "space_group": "P-3m1", "property": "elastic stiffness", "method": {"name": "r²SCAN, from the stresses under strains of about 1% with the atoms relaxed, at 0 K", "program": "dft", "known_error": "In our tests of r²SCAN on semiconductors and insulators without moments, the bulk modulus was typically 6% from the measured one (167 crystals), and the shear modulus 4%, mostly too high (57)."}, "notes": ["The constants are the independent ones, in Voigt's notation, with x along a and y in the plane of a and b.", "The first three moduli are a polycrystal's, as Hill's means of Reuss's and Voigt's bounds, and they give the sound speeds and the Debye temperature. The hydrostatic bulk modulus is a single crystal's, in the limit of zero pressure. The minimum conductivity is Cahill's estimate of what vibrations alone would carry in the same solid fully disordered, at high temperature, and isn't the crystal's.", "An elastically stable crystal can still have unstable vibrations.", "The remaining notes are on the crystal's structure and ground state.", "The gap in r²SCAN is typically 20 to 30% too narrow, by our tests."], "values": {"bulk_modulus_GPa": 44.8, "shear_modulus_GPa": 29.1, "young_modulus_GPa": 71.8, "poisson_ratio": 0.23, "elastically_stable": true, "elastic_constants_GPa": {"C11": 88.6, "C12": 35.0, "C13": 17.1, "C33": 88.9, "C44": 29.9, "C14": 8.1}, "density_g_per_cm3": 3.01, "hydrostatic_bulk_modulus_GPa": 44.7, "bulk_modulus_bounds_GPa": [44.7, 44.9], "shear_modulus_bounds_GPa": [27.8, 30.4], "universal_anisotropy_index": 0.48, "bulk_over_shear_modulus": 1.54, "young_moduli_along_x_y_z_GPa": [69.3, 69.3, 84.2], "linear_compressibilities_along_x_y_z_per_TPa": [6.9, 6.9, 8.59], "longitudinal_sound_speed_km_per_s": 5.27, "transverse_sound_speed_km_per_s": 3.11, "mean_sound_speed_km_per_s": 3.45, "debye_temperature_K": 416, "minimum_lattice_thermal_conductivity_W_per_m_K": 1.1}, "structure": {"cell": {"a": 3.894, "c": 6.855}, "sites": [["Ca", "2d", "1/3", "2/3", 0.185], ["H", "1a", 0, 0, 0], ["H", "2d", "1/3", "2/3", 0.8512], ["Br", "1b", 0, 0, 0.5]], "relaxed_in": "r²SCAN", "starting_structure": "a calculated one from the Materials Project"}, "ground_state": {"method": "r²SCAN", "program": "dft", "energy_above_hull_meV_per_atom": 14, "magnetic_order": "none"}, "run_times": {"this_property": ["r²SCAN relaxation in a fixed cell for the elastic constants, 4 runs (6 atoms, 243 k-points, 3 steps): 11 to 14 s each on 4 vCPUs (AMD EPYC), summing to 47 s."]}}